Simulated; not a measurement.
{"case": "H as an interstitial at the interface of Si on Si₀.₇₅Ge₀.₂₅(001)", "method": "The results below are calculated by density functional theory, and not measured. Each follows the name of its functional. The learned potential PET-MAD relaxed 188 starting structures. From its lowest, the roomiest holes and displacements of the best, r²SCAN in our DFT code (PAW, 500 eV, Gaussian smearing of 0.1 eV) relaxed 26 to 0.02 eV/Å on a shifted 3×3 k-mesh, and gave the listed sites' values on 7×7. The cell keeps the clean superlattice's size. HSE06, also in our DFT code, ran on the whole cell at r²SCAN's structures. Its value is its difference from r²SCAN on 3×3, added to r²SCAN's. Taking that on 2×2 instead moves the energies and shifts that are given by up to 0.01 eV. Band edges are the bulk crystal's in the same functional, placed in the cell by the potential at its atoms. For the lower density, only each region's lowest site, and any undistorted rival of a distorted one, were relaxed again by r²SCAN in a wider cell, with spin where they had it and values on 4×4. The meshes leave a change of under about 0.03 eV between the densities unresolved. A site has spin only where a moment is given. Nothing has spin–orbit coupling.", "check_against_measurements": "Eight partition energies, of B, P and As between Si or Ge and SiGe and of Be and Zn at junctions on GaAs and InP, were compared with values worked out from measured concentrations, after scaling to the measured alloy where that differed. r²SCAN had the preferred side right in all eight and missed them by 0.05 eV (root mean square), and HSE06 by 0.07 eV, against 0.12 eV for guessing no preference. Arsenic was tested only against Ge, and the values on Si are means over two ordered alloys, of which that with 25% Ge gave P no preference. No measurement tested the segregation energies to the interface itself, the shifts, the offsets, any interstitial, any other dopant or host, or any other sort of junction.", "numerical_checks": "In 13 cases at such junctions, r²SCAN single points in VASP came within 0.02 eV of our DFT code's for one segregation energy each and any shift, and a finer k-mesh moved those by up to 0.02 eV. A longer search found no lower site for that energy. In eight more, with Li, Na, Cu, Br, Tl, Pb, Sc and Cd, r²SCAN in VASP came within 0.03 eV.", "limits": "This is one ordered interface at 0 K, with one dopant atom in each cell. It has no steps, dislocations, vacancies, clusters or second phases, which can dominate a real sample, and nothing tests whether so much of the dopant would dissolve.", "interface": "Calculated figures here are r²SCAN's, unless another method is named. The cell is a coherent (001) superlattice of 27 Å of Si₀.₇₅Ge₀.₂₅ and 27 Å of Si, in the diamond structure, at r²SCAN's lattice constant of Si₀.₇₅Ge₀.₂₅ (a = 5.495 Å). The Si is stretched by 0.9% in the plane. The Si₀.₇₅Ge₀.₂₅ is an ordered stand-in for the random alloy, in which every atom has one Ge and three Si neighbours. Its planes come in pairs, alternately of pure Si and half Ge, and it ends at both faces in one plane of pure Si. The atoms and the period were relaxed in r²SCAN from the ideal lattice's sites. No intermixed or stepped interface was tried, and there are no dislocations.", "definitions": "The segregation energy is that of the cell with H on the lowest site found at the interface, less that with it on the lowest found in one side's interior, both as an interstitial. It is negative where the dopant prefers the interface, which reaches from about 2.8 Å under the boundary to 2.7 Å over it. The boundary is the height at which Si₀.₇₅Ge₀.₂₅, below, meets Si. The energies in sites count from that lowest site at the interface. Every cell is neutral and has one dopant, so in an interior too the dopants form a sheet. Its carriers can pass to the other side, 1 to 2 nm away, so that reference isn't a bulk crystal's at a set Fermi level. The shift is the rise that the dopant gives to the bands of Si against those of Si₀.₇₅Ge₀.₂₅, from the electrostatic potential at each side's deep atoms, followed along its slope to the boundary. Only one of the cell's two interfaces is doped. An offset is the edge of Si less that of Si₀.₇₅Ge₀.₂₅. H was also tried in place of Ge or Si, with DFT only where the potential put that near the lowest. Sites that replace different atoms are compared at the chemical potentials that the crystals Si₃Ge and Si set.", "warnings": ["The alloy is one ordered arrangement. In r²SCAN two such alloys on Si departed from a steady trend with Ge by about 0.1 eV in the conduction offset and 0.06 eV in donors' energies, so smaller values needn't have a random alloy's sign."], "dopant_density_in_1e14_per_cm2": 1.66, "segregation_energy_eV": {"from the interior of Si₀.₇₅Ge₀.₂₅": {"r2SCAN": -0.05, "HSE06": -0.04}, "from the interior of Si": {"r2SCAN": 0.0, "HSE06": 0.0}}, "band_offset_shift_eV": {"r2SCAN": null, "HSE06": null}, "lowest_site_at_the_interface": {"relaxed_in": "r2SCAN", "place": "the interface", "sort": "as an interstitial", "height_over_the_boundary_A": 2.7, "neighbours": "2 Si at 1.61 to 1.62 Å"}, "partition_energy_eV": {"inside Si less inside Si₀.₇₅Ge₀.₂₅": {"r2SCAN": -0.05, "HSE06": -0.04}}, "band_offsets_eV": {"r2SCAN": {"clean": {"valence": -0.06, "conduction": -0.06}}, "HSE06": {"clean": {"valence": -0.09, "conduction": -0.06}}}, "at_a_lower_density_in_r2SCAN": {"dopant_density_in_1e14_per_cm2": 0.83, "segregation_energy_eV": {"from the interior of Si₀.₇₅Ge₀.₂₅": -0.05, "from the interior of Si": 0.0}, "band_offset_shift_eV": null, "neighbours_at_the_interface": "2 Si at 1.61 to 1.62 Å"}, "sites": [{"relaxed_in": "r2SCAN", "place": "the interior of Si₀.₇₅Ge₀.₂₅", "sort": "as an interstitial", "height_over_the_boundary_A": -12.4, "neighbours": "2 Si at 1.61 to 1.62 Å", "counts_as_the_interface": false, "energy_eV": {"r2SCAN": 0.06}}, {"relaxed_in": "r2SCAN", "place": "the interior of Si₀.₇₅Ge₀.₂₅", "sort": "as an interstitial", "height_over_the_boundary_A": -12.3, "neighbours": "1 Si at 1.59 Å and 1 Ge at 1.66 Å", "counts_as_the_interface": false, "energy_eV": {"r2SCAN": 0.05, "HSE06": 0.04}}, {"relaxed_in": "r2SCAN", "place": "the interface", "sort": "as an interstitial", "height_over_the_boundary_A": 0.0, "neighbours": "2 Si at 1.61 to 1.62 Å", "counts_as_the_interface": true, "energy_eV": {"r2SCAN": 0.03}, "band_offset_shift_eV": {"r2SCAN": null}}, {"relaxed_in": "r2SCAN", "place": "the interface", "sort": "as an interstitial", "height_over_the_boundary_A": 1.3, "neighbours": "2 Si at 1.61 to 1.62 Å", "counts_as_the_interface": true, "energy_eV": {"r2SCAN": 0.0, "HSE06": 0.0}, "band_offset_shift_eV": {"r2SCAN": null, "HSE06": null}}, {"relaxed_in": "r2SCAN", "place": "the interface", "sort": "as an interstitial", "height_over_the_boundary_A": 1.4, "neighbours": "2 Si at 1.61 to 1.62 Å", "counts_as_the_interface": true, "energy_eV": {"r2SCAN": 0.02}, "band_offset_shift_eV": {"r2SCAN": null}}, {"relaxed_in": "r2SCAN", "place": "the interface", "sort": "as an interstitial", "height_over_the_boundary_A": 2.7, "neighbours": "2 Si at 1.61 to 1.62 Å", "counts_as_the_interface": true, "energy_eV": {"r2SCAN": 0.0, "HSE06": 0.0}, "band_offset_shift_eV": {"r2SCAN": null, "HSE06": null}}, {"relaxed_in": "r2SCAN", "place": "the interior of Si", "sort": "as an interstitial", "height_over_the_boundary_A": 12.2, "neighbours": "2 Si at 1.61 to 1.62 Å", "counts_as_the_interface": false, "energy_eV": {"r2SCAN": 0.0, "HSE06": 0.0}}], "change_in_an_electrons_potential_energy": {"about": "In r²SCAN, with the dopant on that lowest site: the median over the other atoms in slices of 4 Å, against the deep atoms of Si₀.₇₅Ge₀.₂₅.", "height_over_the_boundary_A": [-25, -22, -19, -14, -10, -6, -2, 2, 6, 10, 14, 18, 22, 26], "eV": [0.02, 0.02, 0.01, 0.0, -0.01, -0.04, -0.12, -0.2, -0.15, -0.04, 0.0, 0.01, 0.02, 0.02]}, "why_null": ["For r²SCAN's shift, HSE06's shift, the lower density's shift and a shift in sites: the doped cell has a partly filled band or bent bands, so that the shift depends on where it's read."], "structures": {"about": "Cartesian positions in Å, both relaxed in r²SCAN. The doped one has the lowest site at the interface, and began from PET-MAD's relaxed structure. Atoms count from 1.", "cell": [[7.7711, 0.0, 0.0], [0.0, 7.7711, 0.0], [0.0, 0.0, 54.504]], "boundary_z": 27.49, "clean": ["Si 3.889 1.916 0.688", "Si 0.004 5.802 0.689", "Si 3.889 5.855 0.688", "Si 0.003 1.969 0.688", "Ge -0.028 0.000 2.053", "Ge 3.858 3.886 2.053", "Si 3.914 0.000 2.068", "Si 0.029 3.886 2.067", "Ge 1.962 0.000 3.456", "Ge 5.848 3.885 3.457", "Si 5.813 0.000 3.469", "Si 1.928 3.885 3.469", "Si 1.944 1.959 4.836", "Si 5.830 5.844 4.836", "Si 1.944 5.811 4.836", "Si 5.830 1.926 4.836", "Si 3.887 1.922 6.182", "Si 0.001 5.807 6.182", "Si 3.887 5.848 6.182", "Si 0.001 1.963 6.182", "Ge -0.022 -0.001 7.554", "Ge 3.863 3.885 7.553", "Si 3.906 0.000 7.556", "Si 0.021 3.885 7.557", "Ge 1.964 0.000 8.957", "Ge 5.849 3.885 8.956", "Si 5.809 -0.001 8.958", "Si 1.924 3.885 8.958", "Si 1.942 1.961 10.330", "Si 5.828 5.847 10.330", "Si 1.942 5.809 10.330", "Si 5.828 1.923 10.330", "Si 3.885 1.923 11.676", "Si -0.001 5.808 11.676", "Si 3.885 5.848 11.676", "Si -0.001 1.962 11.676", "Ge -0.023 -0.001 13.049", "Ge 3.862 3.885 13.049", "Si 3.903 0.000 13.050", "Si 0.018 3.885 13.050", "Ge 1.962 0.001 14.452", "Ge 5.848 3.886 14.452", "Si 5.807 0.000 14.451", "Si 1.921 3.886 14.451", "Si 1.941 1.963 15.825", "Si 5.825 5.848 15.825", "Si 1.940 5.809 15.825", "Si 5.826 1.924 15.824", "Si 3.883 1.924 17.171", "Si -0.003 5.810 17.170", "Si 3.883 5.848 17.171", "Si -0.003 1.963 17.170", "Ge -0.023 0.000 18.544", "Ge 3.862 3.886 18.544", "Si 3.902 0.001 18.543", "Si 0.016 3.886 18.543", "Ge 1.963 0.001 19.948", "Ge 5.847 3.886 19.947", "Si 5.805 0.001 19.944", "Si 1.919 3.886 19.944", "Si 1.940 1.965 21.319", "Si 5.826 5.849 21.319", "Si 1.940 5.808 21.319", "Si 5.825 1.923 21.319", "Si 3.882 1.927 22.665", "Si -0.003 5.813 22.665", "Si 3.882 5.846 22.665", "Si -0.003 1.960 22.665", "Ge -0.020 0.001 24.044", "Ge 3.865 3.887 24.044", "Si 3.900 0.001 24.032", "Si 0.014 3.886 24.032", "Ge 1.969 0.000 25.447", "Ge 5.855 3.885 25.448", "Si 5.799 0.000 25.433", "Si 1.913 3.886 25.433", "Si 1.939 1.969 26.813", "Si 5.825 5.856 26.812", "Si 1.939 5.802 26.813", "Si 5.825 1.916 26.813", "Si 3.882 1.950 28.161", "Si -0.003 5.835 28.162", "Si 3.882 5.821 28.161", "Si -0.003 1.936 28.161", "Si 0.005 0.000 29.520", "Si 3.891 3.885 29.520", "Si 3.876 0.000 29.507", "Si -0.009 3.886 29.508", "Si 1.943 0.000 30.871", "Si 5.829 3.885 30.871", "Si 5.824 0.000 30.859", "Si 1.938 3.885 30.859", "Si 1.941 1.946 32.217", "Si 5.827 5.831 32.217", "Si 1.941 5.825 32.217", "Si 5.827 1.940 32.217", "Si 3.884 1.944 33.569", "Si -0.001 5.829 33.568", "Si 3.884 5.827 33.568", "Si -0.002 1.942 33.569", "Si 0.000 0.000 34.921", "Si 3.885 3.886 34.921", "Si 3.883 0.000 34.919", "Si -0.002 3.886 34.919", "Si 1.942 0.000 36.273", "Si 5.828 3.885 36.273", "Si 5.827 0.000 36.271", "Si 1.941 3.885 36.271", "Si 1.942 1.943 37.624", "Si 5.827 5.829 37.623", "Si 1.942 5.828 37.623", "Si 5.827 1.942 37.623", "Si 3.885 1.943 38.975", "Si -0.001 5.828 38.975", "Si 3.885 5.828 38.975", "Si -0.001 1.943 38.975", "Si 0.000 0.000 40.326", "Si 3.885 3.885 40.327", "Si 3.885 0.000 40.327", "Si -0.001 3.886 40.327", "Si 1.942 0.000 41.678", "Si 5.828 3.886 41.678", "Si 5.828 0.000 41.678", "Si 1.943 3.886 41.678", "Si 1.943 1.943 43.030", "Si 5.828 5.828 43.030", "Si 1.943 5.829 43.030", "Si 5.828 1.943 43.030", "Si 3.886 1.943 44.381", "Si 0.000 5.828 44.381", "Si 3.886 5.829 44.381", "Si 0.000 1.943 44.382", "Si 0.000 0.000 45.732", "Si 3.886 3.886 45.732", "Si 3.886 0.000 45.734", "Si 0.001 3.886 45.734", "Si 1.942 0.001 47.084", "Si 5.828 3.886 47.084", "Si 5.830 0.001 47.085", "Si 1.945 3.886 47.086", "Si 1.944 1.942 48.437", "Si 5.829 5.828 48.436", "Si 1.944 5.830 48.436", "Si 5.829 1.944 48.436", "Si 3.887 1.941 49.788", "Si 0.001 5.826 49.788", "Si 3.887 5.831 49.788", "Si 0.001 1.946 49.788", "Si -0.001 0.001 51.133", "Si 3.885 3.886 51.133", "Si 3.890 0.000 51.146", "Si 0.004 3.886 51.146", "Si 1.938 0.000 52.485", "Si 5.823 3.886 52.485", "Si 5.837 0.000 52.498", "Si 1.952 3.886 52.497", "Si 1.946 1.936 53.843", "Si 5.832 5.821 53.844", "Si 1.946 5.836 53.843", "Si 5.831 1.950 53.844"], "doped": ["Si 3.889 1.921 0.701", "Si 0.004 5.807 0.701", "Si 3.889 5.860 0.701", "Si 0.004 1.974 0.701", "Ge -0.022 0.005 2.064", "Ge 3.864 3.890 2.064", "Si 3.920 0.005 2.078", "Si 0.034 3.890 2.078", "Ge 1.969 0.005 3.465", "Ge 5.855 3.890 3.464", "Si 5.821 0.005 3.477", "Si 1.935 3.890 3.477", "Si 1.956 1.964 4.841", "Si 5.842 5.850 4.841", "Si 1.956 5.817 4.841", "Si 5.842 1.931 4.841", "Si 3.901 1.927 6.185", "Si 0.015 5.812 6.185", "Si 3.901 5.854 6.185", "Si 0.015 1.968 6.185", "Ge -0.003 0.005 7.554", "Ge 3.883 3.890 7.554", "Si 3.926 0.005 7.557", "Si 0.040 3.890 7.557", "Ge 1.985 0.005 8.954", "Ge 5.870 3.890 8.955", "Si 5.831 0.005 8.956", "Si 1.945 3.890 8.956", "Si 1.969 1.966 10.326", "Si 5.854 5.852 10.326", "Si 1.969 5.814 10.326", "Si 5.854 1.928 10.326", "Si 3.913 1.928 11.670", "Si 0.028 5.814 11.669", "Si 3.913 5.853 11.670", "Si 0.028 1.967 11.669", "Ge 0.011 0.005 13.039", "Ge 3.896 3.890 13.039", "Si 3.937 0.005 13.041", "Si 0.053 3.890 13.039", "Ge 1.997 0.005 14.441", "Ge 5.884 3.890 14.438", "Si 5.843 0.005 14.439", "Si 1.957 3.890 14.439", "Si 1.981 1.967 15.811", "Si 5.868 5.851 15.809", "Si 1.981 5.813 15.811", "Si 5.868 1.929 15.809", "Si 3.927 1.930 17.152", "Si 0.039 5.813 17.155", "Si 3.927 5.851 17.152", "Si 0.039 1.967 17.155", "Ge 0.023 0.005 18.525", "Ge 3.909 3.890 18.525", "Si 3.953 0.005 18.518", "Si 0.062 3.890 18.527", "Ge 2.017 0.005 19.917", "Ge 5.894 3.890 19.929", "Si 5.852 0.005 19.924", "Si 1.968 3.890 19.924", "Si 1.996 1.963 21.291", "Si 5.875 5.855 21.299", "Si 1.996 5.817 21.291", "Si 5.875 1.926 21.299", "Si 3.933 1.929 22.645", "Si 0.056 5.823 22.631", "Si 3.933 5.851 22.644", "Si 0.056 1.958 22.631", "Ge 0.028 0.005 24.018", "Ge 3.921 3.890 24.020", "Si 3.949 0.005 24.012", "Si 0.092 3.890 23.975", "Ge 2.015 0.005 25.427", "Ge 5.941 3.890 25.382", "Si 5.849 0.005 25.412", "Si 1.965 3.890 25.408", "Si 1.974 1.976 26.793", "Si 5.894 5.841 26.766", "Si 1.974 5.805 26.793", "Si 5.894 1.940 26.766", "Si 3.947 2.014 28.088", "Si 0.038 5.829 28.154", "Si 3.948 5.767 28.088", "Si 0.038 1.952 28.154", "Si -0.024 0.005 29.499", "Si 3.903 3.891 29.532", "Si 4.225 0.005 29.247", "Si -0.001 3.891 29.510", "Si 1.614 0.005 31.141", "Si 5.832 3.891 30.884", "Si 5.868 0.005 30.891", "Si 1.934 3.891 30.863", "Si 1.886 2.008 32.305", "Si 5.797 5.825 32.238", "Si 1.886 5.773 32.305", "Si 5.797 1.956 32.238", "Si 3.860 1.949 33.603", "Si -0.061 5.815 33.633", "Si 3.860 5.833 33.603", "Si -0.061 1.967 33.633", "Si -0.038 0.005 34.959", "Si 3.846 3.891 34.961", "Si 3.851 0.005 34.955", "Si -0.073 3.891 35.001", "Si 1.906 0.005 36.308", "Si 5.765 3.891 36.343", "Si 5.790 0.005 36.313", "Si 1.899 3.891 36.312", "Si 1.906 1.947 37.661", "Si 5.783 5.840 37.673", "Si 1.906 5.835 37.661", "Si 5.783 1.941 37.673", "Si 3.843 1.944 39.020", "Si -0.036 5.835 39.012", "Si 3.843 5.838 39.020", "Si -0.037 1.947 39.012", "Si -0.033 0.005 40.364", "Si 3.851 3.891 40.364", "Si 3.846 0.005 40.373", "Si -0.032 3.891 40.362", "Si 1.907 0.005 41.720", "Si 5.797 3.891 41.712", "Si 5.797 0.005 41.714", "Si 1.910 3.891 41.714", "Si 1.914 1.949 43.065", "Si 5.802 5.833 43.063", "Si 1.914 5.832 43.065", "Si 5.802 1.949 43.063", "Si 3.860 1.948 44.413", "Si -0.026 5.832 44.415", "Si 3.860 5.834 44.413", "Si -0.026 1.949 44.415", "Si -0.021 0.005 45.762", "Si 3.865 3.891 45.762", "Si 3.866 0.005 45.763", "Si -0.021 3.891 45.765", "Si 1.924 0.005 47.110", "Si 5.808 3.891 47.112", "Si 5.811 0.005 47.113", "Si 1.926 3.891 47.113", "Si 1.930 1.947 48.461", "Si 5.815 5.833 48.462", "Si 1.930 5.835 48.461", "Si 5.815 1.949 48.462", "Si 3.874 1.945 49.811", "Si -0.011 5.831 49.810", "Si 3.874 5.836 49.811", "Si -0.011 1.951 49.810", "Si -0.009 0.005 51.154", "Si 3.877 3.891 51.154", "Si 3.882 0.005 51.166", "Si -0.003 3.891 51.166", "Si 1.931 0.005 52.503", "Si 5.817 3.891 52.503", "Si 5.831 0.005 52.515", "Si 1.946 3.891 52.515", "Si 1.944 1.941 53.859", "Si 5.830 5.826 53.859", "Si 1.944 5.840 53.859", "Si 5.830 1.955 53.859", "H 2.922 0.005 30.206"]}, "run_times": ["r²SCAN relaxation in our DFT code, 31 runs (160 to 321 atoms): 93 to 870 s each on 16 vCPUs (AMD EPYC, Intel Xeon).", "search of the dopant's sites with the learned potential PET-MAD (160 atoms): 685 s on 16 vCPUs (AMD EPYC).", "r²SCAN single point in our DFT code, 25 runs (160 to 161 atoms): 32 to 525 s each on 16 vCPUs (AMD EPYC, Intel Xeon).", "HSE06 single point in our DFT code, 5 runs (160 to 161 atoms): 115 to 175 s each on 32 vCPUs (AMD EPYC).", "HSE06 single point in our DFT code, 5 runs (160 to 161 atoms): 111 to 125 s each on 16 vCPUs (AMD EPYC).", "r²SCAN single point in our DFT code, 4 runs (320 to 321 atoms): 146 to 341 s each on 32 vCPUs (AMD EPYC).", "r²SCAN band edges of a bulk crystal in our DFT code, 4 runs (2 to 8 atoms): 5 to 10 s each on 16 vCPUs (AMD EPYC).", "HSE06 band edges of a bulk crystal in our DFT code, 2 runs (2 to 8 atoms): 11 to 12 s each on 16 vCPUs (AMD EPYC)."]}